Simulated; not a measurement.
{"series": "Crystals of M2(cod)2Cl2 (cod is C1CC=CCCC=C1)", "what_changes": "the metal M, or the crystal's form", "about": "These values are gathered from the members' own records, and the series may have further members that aren't given here. A pair of members is compared in the methods that have both. The methods disagree on it if two put it in opposite orders, each by more than any stated margin, and it's otherwise too close to tell if one is within that margin. Signs are counted likewise. A percentage is null where the mean size is within the margin. Agreement between methods doesn't show that they're right.", "quantities": [{"quantity": "the static energy of sublimation, in kJ/mol", "methods_and_checks": ["Plane-wave PAW DFT in VASP 6.6.1, at 520 eV, without spin–orbit coupling. rev-vdW-DF2 relaxed the crystal, with its cell and in its starting symmetry unless a mode at Γ proved clearly unstable, and the free molecule. r²SCAN-D4, r²SCAN+rVV10 and, in all but the dearest crystals, PBE0-D4 are single points on those structures. The compound is taken to stay this crystal and to evaporate whole: melting, other crystal forms, the loss of a ligand and decomposition weren't calculated, so a value doesn't show that it can be sublimed. In a check against measurements, rev-vdW-DF2 met our marks for enthalpies and temperatures, but missed our mark for changes between like compounds. They're mostly halides, carbonyls, cyclopentadienyls and β-diketonates, with no amide or alkoxide. Some vibrations, single points and gases' shapes were redone after its first scores. On 69 measured crystals the enthalpy's mean error was 13% in rev-vdW-DF2, 13% in r²SCAN-D4, 19% in r²SCAN+rVV10 and 11% in PBE0-D4, with biases of +8%, +3%, +17% and +3%. Part of that is the measurements', as two of one compound differ by 13% on average, in the 39 that have several. In rev-vdW-DF2 the change between 92 like pairs was off by 14 kJ/mol (81% of its mean size), with the right sign in 40 of the 53 changes of 10 kJ/mol or more. On 29, the kelvins at which a measured pressure is reached were off by 8%, 12%, 8% and 12%, in that order of methods, and the pressures by a mean 1.0, 1.6, 1.0 and 1.7 powers of ten. For the 16 metal-organics, hypothetical packings included, log10 of the calculated pressure over the measured one averaged +1.2, +1.9, +0.1 and +2.4, and 9 M(acac)3's entropies of sublimation were 12 to 20% too high, which r²SCAN+rVV10's high enthalpies offset. Hypothetical packings were off by 24% in 25 enthalpies and 15% in 6 temperatures, in rev-vdW-DF2. The worst temperature, ZrBr4's, was off by -44%."], "members": [{"member": "Rh2(cod)2Cl2 in P2_1/c, COD 1564536", "rev-vdW-DF2": 135.0, "r²SCAN-D4": 133.0, "r²SCAN+rVV10": 148.0, "PBE0-D4": 135.7}, {"member": "Ir2(cod)2Cl2 in Pbca, COD 1564537", "rev-vdW-DF2": 136.7, "r²SCAN-D4": 126.3, "r²SCAN+rVV10": 142.1, "PBE0-D4": 128.1}], "agreement": {"margin": 2.0, "all methods": {"on_each_member's_sign": {"agree": 2, "disagree": 0}, "on_each_pair's_order": {"agree": 0, "disagree": 0, "too_close_to_tell": 1}}, "r²SCAN-D4 against rev-vdW-DF2": {"on_each_member's_sign": {"agree": 2, "disagree": 0}, "on_each_pair's_order": {"agree": 0, "disagree": 0, "too_close_to_tell": 1}, "mean_difference": -6.2, "mean_absolute_difference_as_percent_of_the_mean_size": 4.6, "mean_absolute_difference_in_changes_between_members_as_percent_of_their_mean_size": null}, "r²SCAN+rVV10 against rev-vdW-DF2": {"on_each_member's_sign": {"agree": 2, "disagree": 0}, "on_each_pair's_order": {"agree": 0, "disagree": 0, "too_close_to_tell": 1}, "mean_difference": 9.2, "mean_absolute_difference_as_percent_of_the_mean_size": 6.8, "mean_absolute_difference_in_changes_between_members_as_percent_of_their_mean_size": null}, "PBE0-D4 against rev-vdW-DF2": {"on_each_member's_sign": {"agree": 2, "disagree": 0}, "on_each_pair's_order": {"agree": 0, "disagree": 0, "too_close_to_tell": 1}, "mean_difference": -3.95, "mean_absolute_difference_as_percent_of_the_mean_size": 3.4, "mean_absolute_difference_in_changes_between_members_as_percent_of_their_mean_size": null}}}]}